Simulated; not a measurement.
{"material": "Cd(0001) on LaAlO₃(10−10) (rhombohedral perovskite structure)", "family": "metal films on oxides and halides", "design": {"metal": "Cd(0001)", "substrate": "LaAlO3(10-10)"}, "interface": "Cd(0001) on LaAlO₃(10−10) (rhombohedral perovskite structure)", "metal_structure": "hcp", "model": "A clean film on a clean face, at 0 K. It is strained to a common cell with at least six of its atoms to a layer, and never to a smaller one or a multiple of that, even where the two lattices match, so it usually meets the face at many different sites. The work of adhesion is the work to part them, or twice the metal's surface energy if that is less. The contact angle follows from it by the Young–Dupré equation.", "method": "r²SCAN+rVV10 with PAW at 450 eV, in the DFT code. The learned potential PET-MAD searched for the face's reconstruction and the film's placing, and DFT relaxed the lowest that it found, with the ceramic's lower half held and the film's outer layers rigid. There is no dipole correction. Each material's crystal and surface energy, and an insulator's band edges, were calculated once beforehand, and aren't among this design's timed runs.", "check_against_measurements": {"summary": "The work of adhesion was compared with published wetting, mostly read at second hand (Harding 1970, Ogino 1973, Li 1992, Gladkikh 2015, and others). Nearly all is of liquid drops, whose works were divided by 0.78, the median ratio of the liquids' measured tensions to the calculated surface energies. On 46 pairs, changes were 0.73 J/m² off, against 0.84 for predicting none, but changes of substrate alone were no better than predicting none, and Fe, Co and Ni on silica came out about 1 J/m² too low. So the least change is supported only for a change of metal. A single contact angle, fitted to all pairs, does better, at 0.60. Pairs that reacted in the laboratory were left out, though some are allowed here, such as Ti on MgO. The angle was not scored, and the height and the barrier are unchecked. Three pairs that were found later, on Y₂O₃ and BaTiO₃, were missed by 0.4 to 0.6 J/m², and leave those figures nearly as they are. Only 16 of the listed crystals were compared, so the rest are unchecked, as are films of Sb, Bi and compounds.", "properties": {"work of adhesion": {"bar": "missed, with an error in a change of 0.73 J/m² where at most 0.45 was allowed, and 73% of signs right where 80% were needed", "least_change_taken_as_resolved": "0.8 J/m²"}}, "failed": {"a work of adhesion's change between two substrates": "an error in a change of 0.68 J/m², against a bar of 0.45 and 0.60 for predicting no change"}}, "work_of_adhesion_J_per_m2": 0.58, "work_to_part_J_per_m2": 0.58, "work_to_part_before_sides_relax_J_per_m2": 0.67, "work_to_part_by_PET_MAD_J_per_m2": 0.35, "given_back_as_sides_relax_J_per_m2": {"film": 0.04, "ceramic": 0.05}, "contact_angle_degrees": 75, "metal_surface_energy_J_per_m2": 0.46, "ceramic_surface_energy_mean_of_both_faces_J_per_m2": 1.86, "first_layer_above_highest_ceramic_atom_angstrom": 2.32, "first_layer_to_nearest_ceramic_atom": {"Cd–O": {"least_angstrom": 2.31, "mean_angstrom": 3.33, "film_atoms": 18, "film_atoms_near_the_least": 4, "near_means_within_angstrom": 0.35}, "Cd–La": {"least_angstrom": 3.56, "mean_angstrom": 4.01, "film_atoms": 18, "film_atoms_near_the_least": 9, "near_means_within_angstrom": 0.35}, "Cd–Al": {"least_angstrom": 3.39, "mean_angstrom": 4.25, "film_atoms": 18, "film_atoms_near_the_least": 4, "near_means_within_angstrom": 0.35}}, "in_the_top_angstrom_of_a_cell_of_the_bare_face": "2 O and 2 La", "area_angstrom2": 140.0, "film_principal_strains": [0.041, -0.0212], "angle_as_laid_between_film_shortest_in_plane_bond_and_face_shortest_repeat_degrees": 28.5, "k_mesh": [5, 1, 1], "electron_barrier_with_HSE06_edges_eV": 1.65, "ceramic_HSE06_gap_on_its_mesh_eV": 5.29, "barrier_range_over_the_middle_atoms_eV": 0.35, "barrier_definition": "The bulk's HSE06 conduction edge, lined up on the electrostatic potential at the slab's middle atoms, less the slab's r²SCAN+rVV10 Fermi level. The range is the span of those atoms' line-ups. That span is between single sites of a thin, relaxed slab, and isn't the mean's error. In 173 test designs the innermost atoms alone moved the mean by at most about 0.25 eV.", "bulk_HSE06_and_r2SCAN_edges_seconds_on_16_CPUs": 36, "crystals": ["LaAlO₃ is indexed in R-3c, with a = 5.353 Å, c = 13.077 Å, as DFT relaxed it. It started from the Crystallography Open Database's entry 1521190, which PET-MAD relaxed first."], "structure_relaxed_by_PET_MAD": {"cell_angstrom": [[-2.028, 4.954, 0.0], [-24.205, -9.908, 0.0], [0.0, 0.0, 31.621]], "elements": ["O", "O", "O", "O", "O", "O", "La", "La", "La", "La", "Al", "Al", "Al", "Al", "O", "O", "O", "O", "O", "O", "O", "O", "O", "O", "O", "O", "La", "La", "La", "La", "Al", "Al", "Al", "Al", "O", "O", "O", "O", "O", "O", "O", "O", "O", "O", "O", "O", "La", "La", "La", "La", "Al", "Al", "Al", "Al", "O", "O", "O", "O", "O", "O", "O", "O", "O", "O", "O", "O", "La", "La", "La", "La", "Al", "Al", "Al", "Al", "O", "O", "O", "O", "O", "O", "O", "O", "O", "O", "O", "O", "La", "La", "La", "La", "Al", "Al", "Al", "Al", "O", "O", "O", "O", "O", "O", "O", "O", "O", "O", "O", "O", "La", "La", "La", "La", "Al", "Al", "Al", "Al", "O", "O", "O", "O", "O", "O", "Cd", "Cd", "Cd", "Cd", "Cd", "Cd", "Cd", "Cd", "Cd", "Cd", "Cd", "Cd", "Cd", "Cd", "Cd", "Cd", "Cd", "Cd", "Cd", "Cd", "Cd", "Cd", "Cd", "Cd", "Cd", "Cd", "Cd", "Cd", "Cd", "Cd", "Cd", "Cd", "Cd", "Cd", "Cd", "Cd", "Cd", "Cd", "Cd", "Cd", "Cd", "Cd", "Cd", "Cd", "Cd", "Cd", "Cd", "Cd", "Cd", "Cd", "Cd", "Cd", "Cd", "Cd", "Cd", "Cd", "Cd", "Cd", "Cd", "Cd", "Cd", "Cd", "Cd", "Cd", "Cd", "Cd", "Cd", "Cd", "Cd", "Cd", "Cd", "Cd"], "positions_angstrom": [[-9.143, -3.412, 5.501], [-21.245, -8.366, 5.501], [-4.887, 3.45, 5.5], [-16.99, -1.504, 5.5], [-2.165, 1.704, 6.619], [-14.267, -3.25, 6.619], [-9.204, 1.975, 6.414], [-21.306, -2.979, 6.414], [-1.154, -0.43, 6.414], [-13.257, -5.385, 6.414], [-4.099, -1.662, 6.667], [-16.202, -6.616, 6.667], [-12.167, 0.79, 6.666], [-24.27, -4.164, 6.666], [-8.427, -0.256, 6.62], [-20.53, -5.211, 6.62], [-12.676, -0.862, 6.94], [-24.778, -5.816, 6.94], [-5.618, -0.837, 6.94], [-17.72, -5.791, 6.94], [-6.52, 1.701, 7.312], [-18.623, -3.254, 7.312], [-11.534, -3.302, 7.31], [-23.637, -8.256, 7.31], [-11.018, 1.032, 8.05], [-23.121, -3.922, 8.05], [-4.028, 1.285, 8.011], [-16.13, -3.669, 8.011], [-10.05, -1.262, 8.011], [-22.152, -6.216, 8.011], [-1.026, 2.49, 7.869], [-13.128, -2.465, 7.869], [-7.066, -0.016, 7.87], [-19.168, -4.97, 7.87], [-3.108, -1.03, 8.05], [-15.211, -5.984, 8.05], [-7.554, -1.738, 8.636], [-19.656, -6.692, 8.636], [-2.582, 3.373, 8.636], [-14.684, -1.581, 8.636], [-1.46, 0.888, 8.992], [-13.562, -4.066, 8.992], [-8.498, 0.82, 8.993], [-20.601, -4.134, 8.993], [-5.961, 0.223, 9.473], [-18.064, -4.731, 9.473], [-11.146, -4.558, 9.594], [-23.248, -9.512, 9.594], [-7.12, 2.866, 9.595], [-19.222, -2.089, 9.595], [-10.082, 1.654, 9.596], [-22.185, -3.3, 9.596], [-2.006, -0.817, 9.596], [-14.108, -5.771, 9.596], [-12.173, -1.861, 9.473], [-24.276, -6.816, 9.473], [-4.518, 2.408, 10.194], [-16.621, -2.546, 10.194], [-9.612, -2.408, 10.194], [-21.715, -7.362, 10.194], [-10.58, 0.063, 10.502], [-22.69, -4.892, 10.483], [-3.481, -0.036, 10.494], [-15.576, -4.986, 10.489], [-2.968, 4.347, 11.178], [-15.065, -0.615, 11.182], [-8.005, -0.378, 11.02], [-20.107, -5.338, 11.017], [-1.946, 2.09, 11.015], [-14.05, -2.865, 11.024], [-5.057, 0.831, 11.065], [-17.153, -4.13, 11.059], [-11.098, -1.661, 11.068], [-23.209, -6.609, 11.061], [-7.148, -2.688, 11.183], [-19.249, -7.664, 11.175], [-11.646, -3.358, 11.672], [-23.727, -8.311, 11.677], [-6.624, 1.677, 11.669], [-18.74, -3.32, 11.681], [-5.552, -0.726, 12.038], [-17.636, -5.708, 11.997], [-12.547, -0.888, 12.038], [-24.663, -5.852, 12.009], [-10.003, -1.468, 12.651], [-22.14, -6.374, 12.647], [-3.066, -1.215, 12.62], [-15.166, -6.17, 12.622], [-11.117, 1.189, 12.644], [-23.226, -3.752, 12.6], [-26.202, -4.973, 12.78], [-14.114, -0.005, 12.787], [-6.038, -2.447, 12.784], [-18.144, -7.417, 12.776], [-4.131, 1.44, 12.651], [-16.24, -3.515, 12.644], [-8.565, 0.794, 13.338], [-20.716, -4.168, 13.388], [-1.529, 0.865, 13.353], [-13.667, -4.114, 13.358], [-2.449, 3.361, 13.728], [-14.549, -1.608, 13.734], [-7.475, -1.621, 13.754], [-19.569, -6.576, 13.68], [-6.693, 2.738, 14.048], [-18.807, -2.212, 14.034], [-12.013, -2.065, 14.245], [-24.08, -7.056, 14.236], [-5.972, 0.507, 14.247], [-18.102, -4.458, 14.202], [-8.99, -0.779, 13.978], [-21.083, -5.776, 13.987], [-2.936, 1.709, 13.974], [-15.062, -3.259, 13.996], [-10.955, -4.161, 14.051], [-23.014, -9.157, 14.04], [-3.854, 0.928, 15.199], [-16.029, -4.04, 15.186], [-10.275, -0.746, 15.13], [-22.212, -6.08, 15.242], [-18.727, -2.546, 17.649], [-18.28, 0.405, 17.38], [-21.474, -3.616, 17.781], [-21.068, -0.584, 17.738], [-24.156, -4.733, 17.765], [-23.818, -1.726, 17.38], [-26.785, -6.019, 17.607], [-26.549, -2.947, 17.862], [-29.415, -7.202, 17.875], [-29.146, -4.177, 17.249], [-32.041, -8.495, 17.688], [-31.741, -5.37, 18.005], [-34.69, -9.612, 17.132], [-34.341, -6.604, 17.736], [-37.388, -10.591, 17.769], [-36.992, -7.664, 17.952], [-40.189, -11.485, 17.874], [-39.728, -8.559, 17.676], [-20.321, -2.496, 20.509], [-19.988, 0.501, 20.553], [-23.011, -3.593, 20.658], [-22.693, -0.581, 20.41], [-25.693, -4.715, 20.529], [-25.348, -1.671, 20.444], [-28.348, -5.86, 20.585], [-28.045, -2.81, 20.557], [-31.032, -7.041, 20.613], [-30.672, -3.971, 20.513], [-33.715, -8.165, 20.534], [-33.397, -5.113, 20.636], [-36.385, -9.255, 20.588], [-36.074, -6.198, 20.448], [-39.108, -10.302, 20.582], [-38.793, -7.301, 20.625], [-17.623, -1.461, 20.624], [-41.491, -8.4, 20.347], [-18.642, -2.774, 23.335], [-18.311, 0.254, 23.335], [-21.331, -3.875, 23.335], [-21.0, -0.847, 23.335], [-24.02, -4.976, 23.335], [-23.69, -1.948, 23.335], [-26.71, -6.077, 23.335], [-26.379, -3.049, 23.335], [-29.399, -7.178, 23.335], [-29.069, -4.15, 23.335], [-32.089, -8.279, 23.335], [-31.758, -5.251, 23.335], [-34.778, -9.38, 23.335], [-34.447, -6.352, 23.335], [-37.468, -10.48, 23.335], [-37.137, -7.453, 23.335], [-40.157, -11.582, 23.335], [-39.826, -8.554, 23.335], [-20.324, -2.499, 26.121], [-19.994, 0.529, 26.121], [-23.014, -3.6, 26.121], [-22.683, -0.572, 26.121], [-25.703, -4.701, 26.121], [-25.372, -1.673, 26.121], [-28.392, -5.802, 26.121], [-28.062, -2.774, 26.121], [-31.082, -6.903, 26.121], [-30.751, -3.875, 26.121], [-33.771, -8.004, 26.121], [-33.441, -4.976, 26.121], [-36.461, -9.104, 26.121], [-36.13, -6.077, 26.121], [-39.15, -10.205, 26.121], [-38.82, -7.178, 26.121], [-17.635, -1.398, 26.121], [-41.509, -8.279, 26.121]]}, "structure_relaxed_by_DFT": {"cell_angstrom": [[-2.028, 4.954, 0.0], [-24.205, -9.908, 0.0], [0.0, 0.0, 31.621]], "elements": ["O", "O", "O", "O", "O", "O", "La", "La", "La", "La", "Al", "Al", "Al", "Al", "O", "O", "O", "O", "O", "O", "O", "O", "O", "O", "O", "O", "La", "La", "La", "La", "Al", "Al", "Al", "Al", "O", "O", "O", "O", "O", "O", "O", "O", "O", "O", "O", "O", "La", "La", "La", "La", "Al", "Al", "Al", "Al", "O", "O", "O", "O", "O", "O", "O", "O", "O", "O", "O", "O", "La", "La", "La", "La", "Al", "Al", "Al", "Al", "O", "O", "O", "O", "O", "O", "O", "O", "O", "O", "O", "O", "La", "La", "La", "La", "Al", "Al", "Al", "Al", "O", "O", "O", "O", "O", "O", "O", "O", "O", "O", "O", "O", "La", "La", "La", "La", "Al", "Al", "Al", "Al", "O", "O", "O", "O", "O", "O", "Cd", "Cd", "Cd", "Cd", "Cd", "Cd", "Cd", "Cd", "Cd", "Cd", "Cd", "Cd", "Cd", "Cd", "Cd", "Cd", "Cd", "Cd", "Cd", "Cd", "Cd", "Cd", "Cd", "Cd", "Cd", "Cd", "Cd", "Cd", "Cd", "Cd", "Cd", "Cd", "Cd", "Cd", "Cd", "Cd", "Cd", "Cd", "Cd", "Cd", "Cd", "Cd", "Cd", "Cd", "Cd", "Cd", "Cd", "Cd", "Cd", "Cd", "Cd", "Cd", "Cd", "Cd", "Cd", "Cd", "Cd", "Cd", "Cd", "Cd", "Cd", "Cd", "Cd", "Cd", "Cd", "Cd", "Cd", "Cd", "Cd", "Cd", "Cd", "Cd"], "positions_angstrom": [[-9.143, -3.412, 5.501], [-21.245, -8.366, 5.501], [-4.887, 3.45, 5.5], [-16.99, -1.504, 5.5], [-2.165, 1.704, 6.619], [-14.267, -3.25, 6.619], [-9.204, 1.975, 6.414], [-21.306, -2.979, 6.414], [-1.154, -0.43, 6.414], [-13.257, -5.385, 6.414], [-4.099, -1.662, 6.667], [-16.202, -6.616, 6.667], [-12.167, 0.79, 6.666], [-24.27, -4.164, 6.666], [-8.427, -0.256, 6.62], [-20.53, -5.211, 6.62], [-12.676, -0.862, 6.94], [-24.778, -5.816, 6.94], [-5.618, -0.837, 6.94], [-17.72, -5.791, 6.94], [-6.52, 1.701, 7.312], [-18.623, -3.254, 7.312], [-11.534, -3.302, 7.31], [-23.637, -8.256, 7.31], [-11.018, 1.032, 8.05], [-23.121, -3.922, 8.05], [-4.028, 1.285, 8.011], [-16.13, -3.669, 8.011], [-10.05, -1.262, 8.011], [-22.152, -6.216, 8.011], [-1.026, 2.49, 7.869], [-13.128, -2.465, 7.869], [-7.066, -0.016, 7.87], [-19.168, -4.97, 7.87], [-3.108, -1.03, 8.05], [-15.211, -5.984, 8.05], [-7.554, -1.738, 8.636], [-19.656, -6.692, 8.636], [-2.582, 3.373, 8.636], [-14.684, -1.581, 8.636], [-1.46, 0.888, 8.992], [-13.562, -4.066, 8.992], [-8.498, 0.82, 8.993], [-20.601, -4.134, 8.993], [-5.961, 0.223, 9.473], [-18.064, -4.731, 9.473], [-11.146, -4.558, 9.594], [-23.248, -9.512, 9.594], [-7.12, 2.866, 9.595], [-19.222, -2.089, 9.595], [-10.082, 1.654, 9.596], [-22.185, -3.3, 9.596], [-2.006, -0.817, 9.596], [-14.108, -5.771, 9.596], [-12.173, -1.861, 9.473], [-24.276, -6.816, 9.473], [-4.518, 2.408, 10.194], [-16.621, -2.546, 10.194], [-9.612, -2.408, 10.194], [-21.715, -7.362, 10.194], [-10.585, 0.065, 10.518], [-22.696, -4.889, 10.49], [-3.485, -0.044, 10.506], [-15.577, -4.991, 10.503], [-2.963, 4.338, 11.17], [-15.059, -0.627, 11.176], [-8.018, -0.391, 11.036], [-20.12, -5.346, 11.037], [-1.967, 2.088, 11.032], [-14.07, -2.866, 11.039], [-5.062, 0.842, 11.075], [-17.16, -4.119, 11.068], [-11.092, -1.674, 11.08], [-23.212, -6.619, 11.066], [-7.147, -2.676, 11.178], [-19.251, -7.651, 11.164], [-11.655, -3.38, 11.632], [-23.728, -8.333, 11.642], [-6.633, 1.703, 11.631], [-18.762, -3.309, 11.648], [-5.573, -0.711, 12.061], [-17.648, -5.697, 12.014], [-12.549, -0.904, 12.062], [-24.67, -5.871, 12.013], [-9.974, -1.514, 12.634], [-22.13, -6.4, 12.626], [-3.07, -1.197, 12.672], [-15.177, -6.147, 12.679], [-11.1, 1.163, 12.714], [-23.224, -3.762, 12.626], [-26.203, -4.969, 12.762], [-14.12, 0.008, 12.768], [-6.032, -2.455, 12.768], [-18.146, -7.424, 12.76], [-4.133, 1.479, 12.624], [-16.255, -3.465, 12.622], [-8.535, 0.771, 13.278], [-20.736, -4.184, 13.339], [-1.53, 0.885, 13.306], [-13.68, -4.097, 13.302], [-2.489, 3.37, 13.726], [-14.587, -1.602, 13.741], [-7.504, -1.659, 13.773], [-19.589, -6.597, 13.667], [-6.7, 2.7, 14.041], [-18.826, -2.26, 14.032], [-12.053, -2.057, 14.281], [-24.105, -7.062, 14.28], [-5.993, 0.477, 14.301], [-18.126, -4.482, 14.246], [-9.007, -0.773, 13.958], [-21.098, -5.784, 13.965], [-2.943, 1.704, 13.948], [-15.075, -3.267, 13.971], [-11.014, -4.121, 14.043], [-23.03, -9.148, 14.024], [-3.813, 0.772, 15.093], [-15.986, -4.234, 15.062], [-10.41, -0.494, 14.934], [-22.26, -6.018, 15.196], [-18.702, -2.59, 17.5], [-18.303, 0.374, 17.335], [-21.434, -3.671, 17.522], [-21.065, -0.657, 17.623], [-24.126, -4.77, 17.548], [-23.784, -1.776, 17.343], [-26.781, -6.018, 17.438], [-26.509, -2.968, 17.71], [-29.433, -7.153, 17.636], [-29.14, -4.156, 17.216], [-32.109, -8.322, 17.51], [-31.788, -5.289, 17.812], [-34.775, -9.422, 17.022], [-34.435, -6.415, 17.53], [-37.453, -10.464, 17.597], [-37.066, -7.516, 17.726], [-40.186, -11.485, 17.583], [-39.81, -8.488, 17.608], [-20.296, -2.601, 20.253], [-19.962, 0.433, 20.294], [-22.986, -3.702, 20.353], [-22.665, -0.679, 20.24], [-25.684, -4.807, 20.261], [-25.332, -1.767, 20.244], [-28.365, -5.887, 20.324], [-28.053, -2.864, 20.32], [-31.056, -7.031, 20.338], [-30.7, -3.968, 20.277], [-33.75, -8.138, 20.255], [-33.433, -5.09, 20.367], [-36.4, -9.234, 20.314], [-36.094, -6.183, 20.257], [-39.12, -10.315, 20.308], [-38.791, -7.291, 20.347], [-17.612, -1.505, 20.335], [-41.496, -8.399, 20.224], [-18.653, -2.78, 23.036], [-18.323, 0.248, 23.036], [-21.343, -3.881, 23.036], [-21.012, -0.853, 23.036], [-24.032, -4.982, 23.036], [-23.702, -1.954, 23.036], [-26.722, -6.083, 23.036], [-26.391, -3.055, 23.036], [-29.411, -7.184, 23.036], [-29.08, -4.156, 23.036], [-32.1, -8.285, 23.036], [-31.77, -5.257, 23.036], [-34.79, -9.386, 23.036], [-34.459, -6.358, 23.036], [-37.479, -10.486, 23.036], [-37.149, -7.459, 23.036], [-40.169, -11.588, 23.036], [-39.838, -8.56, 23.036], [-20.336, -2.505, 25.822], [-20.005, 0.523, 25.822], [-23.026, -3.606, 25.822], [-22.695, -0.578, 25.822], [-25.715, -4.707, 25.822], [-25.384, -1.679, 25.822], [-28.404, -5.808, 25.822], [-28.074, -2.78, 25.822], [-31.094, -6.909, 25.822], [-30.763, -3.881, 25.822], [-33.783, -8.009, 25.822], [-33.452, -4.982, 25.822], [-36.473, -9.11, 25.822], [-36.142, -6.083, 25.822], [-39.162, -10.211, 25.822], [-38.831, -7.184, 25.822], [-17.647, -1.404, 25.822], [-41.521, -8.285, 25.822]]}, "run_times": ["search of a film's placings with PET-MAD (192 atoms): 153 s on 16 vCPUs (Intel Xeon).", "r²SCAN+rVV10 relaxation of a slab, 5 runs (72 to 192 atoms): 142 to 1,769 s each on 16 vCPUs (AMD EPYC).", "r²SCAN+rVV10 levels of a slab (192 atoms): 151 s on 16 vCPUs (AMD EPYC)."]}